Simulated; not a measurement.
{"formula": "C4H13N3NiO6V2", "space_group": "P-1", "property": "refractive index and optical absorption", "method": {"name": "r²SCAN+rVV10 by independent particles, moved to HSE06's gap, without excitons, local fields, phonons or spin–orbit coupling", "program": "dft", "known_error": "We have no test on magnets, and in our tests on 54 other crystals with direct gaps over 1.2 eV, it missed the refractive index measured below the gap by 3% on average."}, "notes": ["In a magnet one shift for all transitions is crude, and those within an ion's own shell, which colour many such crystals, are missing. Local fields would lower the index and the absorption most for light polarised perpendicular to its layers. In our tests on four layered semiconductors, that index less the one within the layers was 0.2 to 0.6 too high, so a large birefringence may be half the real one, and a small one many times too small or of the wrong sign.", "The onsets share the error of HSE06's gap. In our tests on 44 magnetic insulators of 3d metals, HSE06 missed the measured gap, mostly an edge of absorption, by 0.7 eV on average, and was usually too wide.", "Coordinates of k are in the reciprocal axes of the conventional cell.", "The remaining notes are on the crystal's structure and ground state.", "Without a U, the gap in r²SCAN+rVV10 of a compound with moments on an open d shell can be several times too narrow.", "r²SCAN+rVV10 can choose the wrong magnetic order, or give one to a crystal that really has none."], "caution": "The crystal's structure or ground state is in some doubt; see the notes after the results.", "structure": {"cell": {"a": 7.232, "b": 7.983, "c": 10.089, "alpha": 102.55, "beta": 102.94, "gamma": 98.07}, "sites": [["N", "2i", 0.1031, 0.1475, 0.3536], ["N", "2i", 0.195, 0.4054, 0.2188], ["N", "2i", 0.332, 0.0484, 0.1804], ["H", "2i", -0.0154, 0.0634, 0.3561], ["H", "2i", 0.0501, 0.6545, 0.6088], ["H", "2i", 0.097, 0.4687, 0.1716], ["H", "2i", 0.1455, 0.3557, 0.5377], ["H", "2i", 0.2138, 0.8407, 0.2495], ["H", "2i", 0.2132, 0.5894, 0.4134], ["H", "2i", 0.2579, 0.0212, 0.4945], ["H", "2i", 0.3225, 0.4401, 0.1955], ["H", "2i", 0.3423, 0.9656, 0.0913], ["H", "2i", 0.3821, 0.4507, 0.4167], ["H", "2i", 0.3982, 0.1958, 0.4585], ["H", "2i", 0.4641, 0.919, 0.3301], ["H", "2i", 0.4489, 0.1493, 0.2131], ["Ni", "2i", 0.0779, 0.1382, 0.1443], ["V", "2i", 0.223, 0.2433, 0.8743], ["V", "2i", 0.3216, 0.6511, 0.8912], ["C", "2i", 0.0996, 0.3291, 0.4228], ["C", "2i", 0.2311, 0.4552, 0.3738], ["C", "2i", 0.2783, 0.0832, 0.411], ["C", "2i", 0.3271, 0.9588, 0.2927], ["O", "2i", 0.0709, 0.1196, 0.9367], ["O", "2i", 0.1884, 0.8024, 0.8815], ["O", "2i", 0.1744, 0.4607, 0.9093], ["O", "2i", 0.1841, 0.1617, 0.7069], ["O", "2i", 0.3937, 0.6015, 0.748], ["O", "2i", 0.4724, 0.2613, 0.9593]], "relaxed_in": "r²SCAN+rVV10", "starting_structure": "a measured one from the Crystallography Open Database"}, "values": {"refractive_index_at_long_wavelengths": 1.82, "electronic_permittivity": 3.31, "refractive_index_at_589_nm": 1.88, "refractive_index_at_589_nm_by_polarisation": {"at 61° from b": 1.84, "at 31° from b": 1.89, "at 33° from c": 1.91}, "birefringence_at_long_wavelengths": 0.053, "birefringence_at_589_nm": 0.07, "abbe_number": 16, "onset_of_direct_absorption_at_1_per_μm_eV": 3.03, "onset_above_band_gap_eV": 0.04, "onset_of_direct_absorption_at_10_per_μm_eV": 3.75, "direct_absorption_at_589_nm_per_μm": 0, "efficiency_of_an_ideal_solar_cell_0.5_μm_thick_by_direct_absorption_percent": 4.3}, "ground_state": {"method": "r²SCAN+rVV10", "program": "dft", "energy_above_hull_meV_per_atom": 78, "magnetic_order": "ferromagnetic", "kind_of_order_is_decided_in_this_method": false}, "notes_on_the_results": {"notes": ["Every transition is moved up by 1.39 eV, which makes the least direct gap 2.98 eV, as in HSE06. That is also its band gap.", "The transition across r²SCAN+rVV10's least direct gap, at the zone-boundary point k = (−0.5, 0.5, 0.5), is forbidden or nearly so: its Kane energy 2|p|²/m is under 0.01 eV. The first transition at that point whose mean Kane energy is 1 eV or more lies 2.73 eV higher.", "Some polarisation reaches 1 per μm at 3.00 eV, and at 3.52 eV all of them do, a spread of 0.52 eV. The first polarisation lies at 41° from c and the last at 55° from c, 85° apart.", "Up to 10 eV, the mean ε₂, smoothed, has 5 peaks, of which the lowest in energy and the most prominent are 0.87 at 3.7 eV, 2.8 at 5.8 eV, 2.7 at 6.7 eV and 2.9 at 8.9 eV.", "Sunlight (AM1.5G) offers 2.0 mA/cm² above the band gap of 2.98 eV, of which a film 500 nm thick on a mirror, with no reflection at its front, absorbs 1.8. With only the radiative loss of a perfect absorber with that gap, a film's efficiency would be 4.3%.", "The remaining notes are on the crystal's structure and ground state.", "The magnetic order is undecided, since the lowest states are too close to rank with confidence."]}, "run_times": {"this_property": ["HSE06 single point with band energies (58 atoms, 18 k-points, bands at 6 k-points, spin-polarised): 94 s on 32 vCPUs (AMD EPYC).", "r²SCAN+rVV10 single point with independent-particle optics, 2 runs (58 atoms, 80 k-points, spin-polarised): 3.4 min (1 k-point for the optics, 104 empty bands) and 27 min (165 empty bands) on 16 vCPUs (AMD EPYC).", "Together these used 9.0 vCPU-hours."]}}